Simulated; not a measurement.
{"material": "amorphous Si₅₇Al₃₄B₉ oxynitride with 25% N", "family": "silicate glasses and oxynitrides", "design": {"base": "Si", "second": "Al", "second_percent": 34, "third": "B", "third_percent": 9, "fourth": null, "fourth_percent": 0, "nitrogen": 25}, "nominal_atomic_percent": {"Al": 13.14, "B": 3.48, "N": 15.34, "O": 46.01, "Si": 22.04}, "method": "One cell of this glass, which learned potentials quenched from the melt and DFT then relaxed. One cell's values scatter about the glass's. Springs kept the hot anions from pairing. So fast a quench leaves more disorder than a real glass has, and the composition may really crystallise or unmix. VASP then calculated the cells in r²SCAN+rVV10 at one k-point, without spin. A cell counts as relaxed if no force is over 0.15 eV/Å. A learned potential proposes how the ions follow a strain or a field, and directions in which it slides are pinned. That can leave one cell's modulus a fifth too high. The moduli are Voigt's averages, an upper bound. Neighbours are counted within 1.32 times the cation's usual distance to its three nearest anions, and their means are over the cations. The mean bond length averages each kind of bond's median. The formation energy is from the elements' crystals and molecules, whose runs had their own cutoff and k-meshes, with no correction. The electrons' responses are plain r²SCAN's. The spectrum is of independent electrons on a finer mesh, with the empty bands raised by HSE06's shift. Tauc's line is fitted where α is 30,000 to 200,000 per cm, and no gap is given where it ends well below the cells' lowest transitions. The index is at 633 nm, from ε∞ in a finite field, with that spectrum's dispersion.", "check_against_measurements": {"summary": "Against measurements on dense films and bulk glasses of oxides and oxynitrides, this method's mean error, and its root-mean-square error in a change, were: density 1% low and 5% (45 cases); Young's modulus 18% low and 21% (29 cases); index 1% high and 3% (34 cases); dielectric constant κ 3% low and 37% (76 cases); Tauc gap 13% low and 23% (31 cases, and 1 with no value). Over amorphous materials of all sorts, they were 1% high and 2% for 50 bond lengths, and 1% high and 13% for 53 coordination numbers. No formation energy or thermal conductivity was compared.", "properties": {"density": {"bar": "met", "least_change_taken_as_resolved": "12%"}, "Young's modulus": {"bar": "missed, with an error in a change of 21% (23% among films), against a bar of 11% and 64% for predicting no change", "least_change_taken_as_resolved": "26%"}, "refractive index": {"bar": "missed, with an error in a change of 4.1% among films, against a bar of 3.5% and 19% for predicting no change", "least_change_taken_as_resolved": "7%"}, "dielectric constant κ": {"bar": "missed, with an error in a change of 37% (45% among films), against a bar of 15% and 90% for predicting no change", "least_change_taken_as_resolved": "45%"}, "Tauc gap": {"bar": "missed, with an error in a change of 23%, against a bar of 9% and 39% for predicting no change", "least_change_taken_as_resolved": "26%"}, "mean bond length": {"bar": "missed, with an error in a change of 2.7% among films, against a bar of 2% and 22% for predicting no change", "least_change_taken_as_resolved": "4%"}, "mean coordination number": {"bar": "missed, with an error in a change of 13% (15% among films), against a bar of 10% and 69% for predicting no change", "least_change_taken_as_resolved": "17%"}}}, "caution": "Some of these results are doubtful; see the notes after them.", "atoms_in_the_cell": {"Al": 13, "B": 4, "N": 15, "O": 45, "Si": 21}, "density_g_per_cm3": 2.634, "youngs_modulus_gpa": 102.194, "mean_coordination": 4.0, "mean_bond_length_angstrom": 1.7, "formation_energy_ev_per_atom": -2.428, "bulk_modulus_gpa": 79.839, "shear_modulus_gpa": 39.713, "failures": [], "structure_from_the_learned_potential": {"cubic_cell_side_angstrom": 10.659, "positions_angstrom": {"Al": [[7.345, 6.436, 4.95], [8.776, 2.35, 0.97], [4.484, 4.213, 6.778], [5.915, 5.224, 8.805], [6.921, 2.723, 8.237], [2.522, 1.531, 6.2], [4.426, 5.954, 3.837], [1.636, 0.047, 3.429], [7.323, 5.616, 2.42], [1.883, 0.342, 8.909], [10.236, 6.677, 3.73], [4.741, 8.838, 2.302], [2.952, 2.553, 10.186]], "B": [[9.482, 4.554, 10.379], [3.381, 2.787, 3.984], [8.563, 9.108, 4.174], [4.462, 1.721, 8.0]], "N": [[4.19, 5.656, 8.093], [2.436, 6.259, 10.402], [4.165, 7.761, 3.737], [4.052, 3.3, 0.814], [8.395, 10.57, 3.9], [10.372, 5.48, 10.481], [0.763, 10.017, 1.924], [6.528, 9.479, 2.094], [3.163, 1.519, 4.409], [7.747, 8.337, 5.0], [3.328, 8.102, 6.509], [1.544, 4.447, 1.625], [3.639, 3.984, 3.561], [5.927, 7.14, 6.365], [0.452, 7.061, 2.037]], "O": [[9.98, 1.239, 0.414], [2.44, 3.84, 9.141], [4.326, 8.107, 0.769], [6.116, 3.558, 9.692], [2.305, 0.007, 6.982], [5.908, 1.077, 3.599], [10.006, 6.306, 7.857], [3.787, 10.388, 2.636], [6.664, 4.197, 1.609], [4.048, 5.497, 5.596], [1.233, 1.847, 2.243], [9.078, 8.863, 1.058], [3.873, 5.785, 1.964], [4.581, 10.036, 5.134], [7.531, 1.384, 1.628], [9.313, 0.129, 6.483], [8.109, 8.007, 7.67], [0.742, 8.338, 7.007], [7.228, 6.961, 1.357], [5.178, 5.632, 10.532], [2.081, 9.458, 4.539], [0.684, 3.679, 4.026], [2.247, 9.287, 8.96], [7.009, 8.734, 10.091], [0.318, 0.95, 4.523], [0.332, 6.408, 5.272], [9.25, 2.408, 5.211], [6.173, 5.725, 3.795], [7.529, 5.815, 8.878], [1.215, 2.655, 6.32], [8.637, 5.94, 3.585], [9.706, 8.49, 3.563], [3.493, 1.377, 8.916], [6.532, 9.696, 7.496], [8.18, 5.664, 6.25], [1.89, 1.118, 10.597], [8.648, 3.572, 10.339], [6.132, 4.041, 7.301], [3.915, 2.492, 6.887], [1.735, 5.904, 7.569], [8.73, 10.317, 8.96], [5.727, 1.461, 8.117], [8.501, 2.104, 8.047], [0.303, 0.925, 8.444], [9.637, 3.338, 2.135]], "Si": [[0.523, 3.365, 2.439], [7.112, 0.304, 2.724], [4.483, 0.438, 3.925], [9.436, 0.79, 8.019], [0.97, 5.938, 0.797], [0.522, 6.725, 6.839], [0.202, 2.609, 5.108], [10.413, 8.644, 1.964], [6.875, 8.488, 6.44], [4.351, 6.772, 6.718], [3.202, 4.257, 1.929], [9.31, 0.765, 5.014], [5.565, 4.041, 0.481], [8.429, 6.32, 7.668], [3.501, 8.753, 4.899], [7.461, 8.503, 1.012], [0.687, 0.789, 1.03], [2.583, 5.422, 8.86], [2.163, 9.019, 7.373], [3.939, 6.615, 0.491], [7.582, 9.258, 8.705]]}}, "structure_relaxed_by_dft": {"cubic_cell_side_angstrom": 10.645, "positions_angstrom": {"Al": [[7.336, 6.421, 4.941], [8.752, 2.362, 0.96], [4.48, 4.21, 6.768], [5.912, 5.206, 8.794], [6.92, 2.714, 8.22], [2.5, 1.543, 6.201], [4.415, 5.946, 3.827], [1.653, 0.06, 3.422], [7.318, 5.597, 2.423], [1.9, 0.345, 8.906], [10.228, 6.668, 3.726], [4.722, 8.836, 2.292], [2.945, 2.552, 10.182]], "B": [[9.489, 4.56, 10.342], [3.387, 2.781, 3.987], [8.547, 9.097, 4.16], [4.46, 1.712, 7.98]], "N": [[4.188, 5.647, 8.086], [2.439, 6.25, 10.392], [4.133, 7.75, 3.716], [4.053, 3.28, 0.824], [8.386, 10.558, 3.877], [10.362, 5.502, 10.455], [0.769, 10.006, 1.927], [6.508, 9.474, 2.087], [3.162, 1.517, 4.419], [7.727, 8.335, 4.987], [3.317, 8.091, 6.505], [1.539, 4.439, 1.613], [3.637, 3.977, 3.56], [5.917, 7.126, 6.351], [0.463, 7.052, 2.045]], "O": [[9.955, 1.237, 0.425], [2.436, 3.832, 9.131], [4.353, 8.081, 0.765], [6.109, 3.531, 9.674], [2.325, 0.015, 6.984], [5.9, 1.082, 3.605], [9.995, 6.298, 7.855], [3.767, 10.384, 2.643], [6.68, 4.18, 1.598], [4.04, 5.486, 5.589], [1.231, 1.845, 2.253], [9.062, 8.849, 1.068], [3.874, 5.77, 1.961], [4.59, 10.006, 5.131], [7.507, 1.39, 1.613], [9.311, 0.121, 6.468], [8.097, 7.996, 7.653], [0.727, 8.341, 7.002], [7.208, 6.948, 1.368], [5.177, 5.605, 10.514], [2.071, 9.463, 4.553], [0.668, 3.691, 4.02], [2.239, 9.269, 8.961], [6.999, 8.713, 10.078], [0.321, 0.964, 4.515], [0.338, 6.401, 5.268], [9.214, 2.411, 5.193], [6.162, 5.712, 3.79], [7.523, 5.808, 8.878], [1.196, 2.668, 6.319], [8.63, 5.933, 3.579], [9.702, 8.475, 3.566], [3.499, 1.377, 8.913], [6.51, 9.679, 7.493], [8.17, 5.65, 6.241], [1.88, 1.125, 10.586], [8.664, 3.569, 10.298], [6.129, 4.037, 7.293], [3.898, 2.502, 6.881], [1.738, 5.911, 7.562], [8.728, 10.291, 8.947], [5.73, 1.454, 8.069], [8.499, 2.091, 8.033], [0.318, 0.914, 8.429], [9.616, 3.349, 2.12]], "Si": [[0.516, 3.367, 2.432], [7.096, 0.31, 2.715], [4.477, 0.44, 3.938], [9.436, 0.778, 8.005], [0.968, 5.935, 0.795], [0.521, 6.725, 6.834], [0.182, 2.625, 5.105], [10.404, 8.634, 1.97], [6.854, 8.483, 6.42], [4.343, 6.764, 6.712], [3.195, 4.242, 1.93], [9.299, 0.763, 4.998], [5.565, 4.013, 0.483], [8.419, 6.31, 7.66], [3.487, 8.736, 4.892], [7.445, 8.49, 1.017], [0.68, 0.788, 1.034], [2.58, 5.416, 8.852], [2.155, 9.012, 7.367], [3.943, 6.593, 0.492], [7.569, 9.242, 8.693]]}}, "notes_on_the_results": {"known_limit": "Over the 6 cells of amorphous Si₅₇Al₃₄B₉ oxynitride with 25% N, 5 of the 21 B atoms have only two neighbours. The learned potential's fast quench often leaves such atoms, so boron's coordination here, and the properties that depend on it, needn't be a real glass's."}, "run_times": ["melt and quench on the learned potential PET-MAD-S 1.6 (with VASP's single points, to correct its pressure), 6 runs (98 to 101 atoms): 6,832 to 10,748 s each on 4 vCPUs (AMD EPYC).", "r²SCAN+rVV10 relaxation in VASP, 6 runs (98 to 101 atoms): 173 to 378 s each on 16 vCPUs (AMD EPYC, Intel Xeon).", "r²SCAN response to a field in VASP, 4 runs (98 to 101 atoms): 510 to 1,142 s each on 16 vCPUs (AMD EPYC, Intel Xeon).", "r²SCAN+rVV10 force constants in VASP, 4 runs (98 to 101 atoms): 321 to 640 s each on 16 vCPUs (AMD EPYC, Intel Xeon).", "r²SCAN+rVV10 elastic constants in VASP, 6 runs (98 to 101 atoms): 507 to 1,075 s each on 16 vCPUs (AMD EPYC, Intel Xeon).", "HSE06 levels in VASP, 4 runs (98 to 101 atoms): 113 to 122 s each on 16 vCPUs (AMD EPYC).", "r²SCAN optical spectrum in VASP, 4 runs (98 to 101 atoms): 386 to 494 s each on 16 vCPUs (AMD EPYC, Intel Xeon)."]}